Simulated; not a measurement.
{"formula": "Ta2V4In3C3", "space_group": "C2/c", "property": "Bader charges", "method": {"name": "r²SCAN, with Bader's analysis of the density", "program": "our DFT code", "known_error": "In our tests on over 100 crystals, our DFT code's and VASP's mean charges of an element differed by 0.01 e in the median, and by about 0.3 e at most, in perchlorates, where our DFT code's match a calculation with all the electrons."}, "notes": ["A Bader charge is not an oxidation state: in a salt it's usually smaller, and in an alloy it also counts how the atoms share the space.", "Our own script averages the atoms' charges, and gives any maximum of the density on a bond between two like atoms of a non-metal or metalloid to those atoms.", "Electrons between the atoms, as in an electride, count as an atom's unless the density has a maximum there.", "The values leave out spin–orbit coupling."], "caution": "The crystal's structure or ground state is in some doubt; see the notes after the results.", "values": {"mean_charges_e": {"Ta": 1.36, "V": 1.17, "In": -0.54, "C": -1.93}, "mean_basin_volumes_Å3": {"Ta": 14.2, "V": 10.2, "In": 22.0, "C": 11.3}}, "structure": {"cell": {"a": 9.214, "b": 5.31, "c": 14.184, "beta": 102.49}, "sites": [["Ta", "8f", 0.0558, 0.0842, 0.916], ["V", "8f", 0.1092, 0.4183, 0.077], ["V", "8f", 0.2239, 0.4156, 0.4228], ["In", "4e", 0, 0.5664, 0.25], ["In", "8f", 0.1754, 0.0924, 0.2499], ["C", "4c", 0.25, 0.25, 0], ["C", "8f", 0.0845, 0.2558, 0.4995]], "relaxed_in": "r²SCAN", "starting_structure": "a calculated one from the Open Quantum Materials Database"}, "ground_state": {"method": "r²SCAN", "program": "our DFT code", "energy_above_hull_meV_per_atom": 29, "magnetic_order": "antiferromagnetic", "kind_of_order_is_decided_in_this_method": false}, "notes_on_the_results": {"notes": ["The remaining notes are on the crystal's structure and ground state.", "The magnetic order is undecided, since the lowest states are too close to rank with confidence. Only some starts reach its moments, and DFT often gives such a metal moments that the real one lacks, so this one's may not be real."]}, "run_times": {"this_property": ["Our DFT code, r²SCAN single point with Bader charges (48 atoms, 144 k-points, spin-polarised): 3.2 min on 16 vCPUs (AMD EPYC)."]}}